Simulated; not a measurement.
{"formula": "Rh2Pd3Pt2", "space_group": "C2/m", "property": "relaxed structure and formation energy", "method": {"name": "r²SCAN", "program": "dft", "known_error": "On alloys and other crystals with few anions or none in our tests, it missed measured formation enthalpies by 0.05 eV per atom and volumes by 1.5% on average. Its competing phases and elements may have used any of our builds. Put on one zero, their energies agreed within 0.13 meV per atom in nine of ten, but about one magnetic run in fifty ended in another state."}, "notes": ["A learned potential took the relaxation's first steps, and DFT finished it. No distortion of lower symmetry was looked for, except any that an order of spins or orbitals brings, so the crystal may be unstable against one.", "The values with spin–orbit coupling rest on a further run, with no atom moved and the spins started along c. All the others leave it out.", "The hull is built from a list of measured and predicted phases of these elements, in the same method. Most of those were relaxed by a learned potential and then loosely by DFT, which in a few left the potential's cell as it was.", "In our tests the cohesive energies of 22 transition metals missed by 0.4 eV per atom on average, and a compound carries its elements' errors in proportion.", "The states at the Fermi level are averaged over about 0.1 eV.", "A label such as Pd1 counts that element's sites, in the structure's order.", "The formation energy is relative to fcc Rh, fcc Pd (ferromagnetic in r²SCAN, unlike the real metal; the moments lower that metal by about 10 meV per Pd atom) and fcc Pt.", "Our list of phases has no other structure of this formula, so none was compared.", "The magnetic orders were compared without spin–orbit coupling, which is strong on Rh, and can change which is lowest.", "r²SCAN can give a metal moments that are too large, or that the real one lacks, and can choose the wrong order."], "structure": {"cell": {"a": 8.71, "b": 3.894, "c": 6.188, "beta": 98.33}, "sites": [["Rh", "4i", 0.4273, 0, 0.2919], ["Pd", "2a", 0, 0, 0], ["Pd", "4i", 0.2861, 0, 0.8569], ["Pt", "4i", 0.1408, 0, 0.4256]], "relaxed_in": "r²SCAN", "before_relaxation": {"source": "a calculated one from the Alexandria database", "space_group": "C2/m", "cell": {"a": 8.76, "b": 3.922, "c": 6.205, "beta": 98.05}, "sites": [["Rh", "4i", 0.4292, 0, 0.2915], ["Pd", "2a", 0, 0, 0], ["Pd", "4i", 0.2869, 0, 0.8584], ["Pt", "4i", 0.142, 0, 0.4289]]}}, "values": {"formation_energy_eV_per_atom": 0.008, "energy_above_hull_meV_per_atom": 36, "cohesive_energy_eV_per_atom": 4.93, "band_gap_eV": 0.0, "states_at_fermi_level_per_eV_per_atom": 1.0, "unenhanced_sommerfeld_coefficient_mJ_per_K2_per_mol_of_atoms": 2.37, "density_g_per_cm3": 14.64, "volume_Å3_per_atom": 14.83, "magnetic_order": "ferromagnetic", "kind_of_order_is_decided_in_this_method": true, "net_moment_μB_per_formula_unit": 4.64, "formation_energy_with_spin_orbit_eV_per_atom": 0.007, "band_gap_with_spin_orbit_eV": 0.0, "states_at_fermi_level_with_spin_orbit_per_eV_per_atom": 1.08, "dimensions_of_bonding": 3, "is_polar": false, "nearest_neighbours_Å": {"Rh–Rh": 2.7, "Pd–Pt": 2.74, "Rh–Pt": 2.74, "Pd–Pd": 2.75}, "neighbours": {"Rh": "1 Rh at 2.70 Å, 5 Pt at 2.74 Å and 6 Pd (2 at 2.76, 1 at 2.78 and 3 at 2.79 Å) [cuboctahedron]", "Pd1": "2 Pt at 2.74 Å, 6 Pd (4 at 2.75 and 2 at 2.76 Å) and 4 Rh at 2.79 Å [cuboctahedron]", "Pd2": "5 Pd (2 at 2.75 and 3 at 2.76 Å), 3 Pt (2 at 2.75 and 1 at 2.78 Å) and 4 Rh (2 at 2.76, 1 at 2.78 and 1 at 2.79 Å) [cuboctahedron]", "Pt": "5 Rh at 2.74 Å, 4 Pd (1 at 2.74, 2 at 2.75 and 1 at 2.78 Å) and 3 Pt (1 at 2.74 and 2 at 2.78 Å) [cuboctahedron]"}, "lowest_mixture_of_other_formulas": [{"formula": "Rh3Pt", "space_group": "I4/mmm", "share_of_atoms": 0.381, "formation_energy_eV_per_atom": -0.023, "structure_is_from": "the Materials Project"}, {"formula": "Pd3Pt", "space_group": "Cmmm", "share_of_atoms": 0.333, "formation_energy_eV_per_atom": -0.026, "structure_is_by_analogy": true}, {"formula": "Pd5Pt3", "space_group": "R-3m", "share_of_atoms": 0.286, "formation_energy_eV_per_atom": -0.035, "structure_is_from": "Alexandria"}], "energy_above_that_mixture_meV_per_atom": 36}, "run_times": {"relaxation_and_ground_state": ["The learned potential PET-MAD, first guess at the structure, which DFT may not use (7 atoms): 11 s on 4 vCPUs (AMD EPYC).", "r²SCAN single point, 2 runs (7 atoms): 12 s (100 k-points, spin-polarised) and 14 s (480 k-points, light settings) on 4 vCPUs (AMD EPYC).", "r²SCAN single point, 31 runs (spin-polarised): from 8 s (7 atoms, 480 k-points, light settings) to 69 s (14 atoms, 240 k-points, light settings) on 16 vCPUs (AMD EPYC), summing to 12 min.", "r²SCAN relaxation, 3 runs (spin-polarised, 5 steps): from 18 s (7 atoms, 400 k-points) to 34 s (14 atoms, 200 k-points) on 16 vCPUs (AMD EPYC), summing to 75 s.", "r²SCAN single point, 10 runs (spin-polarised, light settings): from 35 s (14 atoms, 240 k-points) to 1.9 min (7 atoms, 480 k-points) on 16 vCPUs (AMD EPYC), summing to 14 min.", "r²SCAN single point with band energies (7 atoms, 864 k-points, bands at 593 k-points, spin-polarised): 40 s on 16 vCPUs (AMD EPYC).", "r²SCAN single point with density of states (7 atoms, 240 k-points, 1,920-point k-mesh for the density of states, spin-polarised): 19 s on 16 vCPUs (AMD EPYC).", "r²SCAN+SOC single point with density of states (7 atoms, 240 k-points, 1,920-point k-mesh for the density of states): 61 s on 16 vCPUs (AMD EPYC).", "Together these used 7.8 vCPU-hours."]}}